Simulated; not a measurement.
{"formula": "C7H6ClN5Zn", "space_group": "P2_1/c", "property": "effective masses", "method": {"name": "r²SCAN+rVV10 without spin–orbit coupling or phonons, as the bare bands' conductivity masses, averaged over each edge's carriers at 300 K", "program": "The DFT code and BoltzTraP2 26.3.1"}, "notes": ["A carrier's mass is the harmonic mean over directions.", "The distance to the next band is the least at one k-point, among the states within 0.1 eV of the edge.", "A density-of-states mass gives the effective density of states at 300 K, and can lie under the conductivity mass where a band isn't parabolic.", "Coordinates of k are in the reciprocal axes of the conventional cell.", "The remaining notes are on the crystal's structure and ground state.", "The gap in r²SCAN+rVV10 is typically 20 to 30% too narrow, by our tests."], "caution": "Some of these results are doubtful; see the notes after them.", "structure": {"cell": {"a": 8.655, "b": 9.206, "c": 14.095, "beta": 124.01}, "sites": [["Zn", "4e", 0.0666, 0.2287, 0.408], ["C", "4e", 0.0272, 0.0442, 0.7337], ["C", "4e", 0.2043, 0.0752, 0.7447], ["C", "4e", 0.3145, 0.0832, 0.0918], ["C", "4e", 0.3608, 0.6307, 0.3916], ["C", "4e", 0.366, 0.5218, 0.325], ["C", "4e", 0.4673, -0.0005, 0.1663], ["C", "4e", 0.4798, 0.2111, 0.0355], ["N", "4e", 0.0406, 0.6154, 0.7148], ["N", "4e", 0.0926, 0.0599, 0.3313], ["N", "4e", 0.2057, 0.5536, 0.7503], ["N", "4e", 0.2367, 0.0513, 0.3193], ["N", "4e", 0.319, 0.1875, 0.0266], ["H", "4e", 0.1782, 0.0663, 0.6594], ["H", "4e", 0.1828, 0.0673, 0.0828], ["H", "4e", 0.2442, 0.1883, 0.7712], ["H", "4e", 0.2362, 0.6537, 0.3898], ["H", "4e", 0.4534, 0.5832, 0.7156], ["H", "4e", 0.4784, 0.204, 0.4817], ["Cl", "4e", 0.1147, 0.7085, 0.0288]], "relaxed_in": "r²SCAN+rVV10", "starting_structure": "a measured one from the Crystallography Open Database"}, "values": {"electron_mass_mₑ": 16, "electron_masses_by_direction_mₑ": {"at 18° from the normal to the bc plane": 12, "along b": 20, "at 18° from c": 20}, "electron_mass_within_layers_mₑ": 15, "electron_density_of_states_mass_mₑ": 11, "effective_density_of_conduction_states_at_300_K_per_cm3": 9.4e+20, "conduction_bottom_at": "zone-boundary point k = (0.5, 0, 0)", "distance_to_the_next_conduction_band_eV": 0.0, "hole_mass_mₑ": 33, "hole_masses_by_direction_mₑ": {"along b": 28, "at 10° from c": 30, "at 10° from the normal to the bc plane": 47}, "hole_mass_within_layers_mₑ": 35, "hole_density_of_states_mass_mₑ": 16, "effective_density_of_valence_states_at_300_K_per_cm3": 1.6e+21, "valence_top_at": "near k = (0.2, 0.06, −0.15)", "distance_to_the_next_valence_band_eV": 0.0}, "ground_state": {"method": "r²SCAN+rVV10", "program": "dft", "energy_above_hull_meV_per_atom": 231, "magnetic_order": "none"}, "notes_on_the_results": {"notes": ["HSE06 puts the valence top at zone-boundary point k = (0, 0.5, 0), so the holes' masses may differ from these."], "on_the_method": {"known_error": "We have no test on bands as narrow as its electrons' and holes', whose masses depend strongly on the functional, and whose real carriers often hop as small polarons."}}, "run_times": {"this_property": ["r²SCAN+rVV10 single point with band energies, 6 runs (80 atoms, 12 k-points): from 12 s (bands at 22 k-points) to 2.8 min (bands at 320 k-points) on 16 vCPUs, summing to 7.3 min.", "BoltzTraP2, band interpolation and Boltzmann transport (80 atoms, 14 bands, 207 irreducible k-points): 5 s on 4 vCPUs (Intel Xeon).", "Together these used 2.0 vCPU-hours."]}}